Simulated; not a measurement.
{"formula": "CsCm2F8", "space_group": "C2/m", "property": "relaxed structure and formation energy", "method": {"name": "r²SCAN", "program": "dft", "known_error": "On compounds of Pa to Cm in our tests, with or without rVV10, it missed over 50 measured formation enthalpies by 0.07 to 0.08 eV per atom and 147 volumes by 2.2% on average."}, "notes": ["DFT took every step of the relaxation. No distortion of lower symmetry was looked for, except any that an order of spins or orbitals brings, so the crystal may be unstable against one.", "The values with spin–orbit coupling rest on a further run, with no atom moved and the spins started along c. All the others leave it out. With Pa to Cm we haven't tested the coupling's effect on the formation energy against measurement, and it can differ much between functionals and between programs.", "The hull is built from a list of measured and predicted phases of these elements, in the same method. Most of those were relaxed by a learned potential and then loosely by DFT, which in a few left the potential's cell as it was.", "In our tests the cohesive energies of Th to Cm missed by up to 1 eV per atom.", "The density takes Cm's mass number as 247.", "The states at the Fermi level are averaged over about 0.1 eV.", "A label such as F1 counts that element's sites, in the structure's order.", "The formation energy is relative to bcc Cs, antiferromagnetic distorted double hcp Cm and F₂ molecules.", "Our list of phases has no other structure of this formula, so none was compared.", "Nearly all the compounds of Cm from which the hull is built are copies of like elements' compounds, so a missing competing phase is likelier than usual.", "A partly filled 5f shell has several states in r²SCAN, and a calculation can end in one that is up to 0.1 eV per atom above the lowest, with another gap and another ranking of the magnetic orders.", "The moments on curium are the spins alone, without the orbital moment, which opposes the spin and is usually as large or larger. The real moments on curium, and their order, may be quite different, or they may vanish.", "Curium has no stable isotope, so this crystal is radioactive.", "r²SCAN can choose the wrong magnetic order in a metal."], "caution": "Some of these results are doubtful; see the notes after them.", "values": {"formation_energy_eV_per_atom": -3.741, "energy_above_hull_meV_per_atom": 0, "cohesive_energy_eV_per_atom": 5.13, "band_gap_eV": 0.0, "states_at_fermi_level_per_eV_per_atom": 0.61, "unenhanced_sommerfeld_coefficient_mJ_per_K2_per_mol_of_atoms": 1.44, "density_g_per_cm3": 7.29, "volume_Å3_per_atom": 16.13, "magnetic_order": "ferromagnetic", "kind_of_order_is_decided_in_this_method": false, "net_moment_μB_per_formula_unit": 13.0, "formation_energy_with_spin_orbit_eV_per_atom": -3.765, "band_gap_with_spin_orbit_eV": 0.0, "states_at_fermi_level_with_spin_orbit_per_eV_per_atom": 0.66, "dimensions_of_bonding": 3, "is_polar": false, "nearest_neighbours_Å": {"Cm–F": 2.28, "Cs–F": 2.99}, "neighbours": {"Cs": "12 F at 2.99 to 3.18 Å [distorted CsF₁₂ cuboctahedron]", "Cm": "8 F (2 at 2.28, 4 at 2.30 and 2 at 2.38 Å)", "F1": "2 Cm at 2.30 Å (153° apart) and 1 Cs at 3.13 Å", "F2": "2 Cm at 2.30 Å (115° apart) and 1 Cs at 2.99 Å", "F3": "2 Cm at 2.28 and 2.38 Å (116° apart) and 2 Cs at 3.03 and 3.18 Å"}, "shortest_distances_of_other_pairs_Å": {"Cm–Cm": 3.88}, "lowest_mixture_of_other_formulas": [{"formula": "CsCmF5", "space_group": "P2_1/c", "share_of_atoms": 0.636, "formation_energy_eV_per_atom": -3.429, "structure_is_by_analogy": true}, {"formula": "CmF3", "space_group": "Pnma", "share_of_atoms": 0.364, "formation_energy_eV_per_atom": -4.27, "structure_is_by_analogy": true}], "energy_above_that_mixture_meV_per_atom": -7}, "structure": {"cell": {"a": 7.134, "b": 11.196, "c": 4.471, "beta": 96.31}, "sites": [["Cs", "2a", 0, 0, 0], ["Cm", "4h", 0, 0.3265, 0.5], ["F", "4g", 0, 0.2793, 0], ["F", "4i", 0.4068, 0, 0.2497], ["F", "8j", 0.1884, 0.151, 0.5571]], "relaxed_in": "r²SCAN", "before_relaxation": {"source": "a guess, made by putting other elements into another crystal's structure, with its cell estimated from like compounds, by learned potentials and a fit to DFT's volumes", "space_group": "C2/m", "cell": {"a": 7.161, "b": 11.282, "c": 4.492, "beta": 96.04}, "sites": [["Cs", "2a", 0, 0, 0], ["Cm", "4h", 0, 0.3266, 0.5], ["F", "4g", 0, 0.2781, 0], ["F", "4i", 0.408, 0, 0.2468], ["F", "8j", 0.188, 0.1496, 0.5539]]}}, "notes_on_the_results": {"notes": ["Through its 8 F, Cm shares edges with 3 Cm, and corners with 2 Cm. That count leaves out Cs.", "The relaxed crystal is itself among the listed phases, one built by analogy with a form of CsCe₂F₈.", "The magnetic order is undecided, since the lowest states are too close to rank with confidence.", "Any gap is under 0.05 eV. Its Fermi level lies about 0.2 eV below a gap of about 3.7 eV, with 1 hole between them for every 11 atoms. r²SCAN puts the filled 5f levels of curium too high and the empty ones too low, which can close a gap, and then makes its magnetic order unreliable. Such salts are usually insulators, so the real crystal may well have a gap."]}, "run_times": {"relaxation_and_ground_state": ["r²SCAN single point, 5 runs (11 atoms, spin-polarised): from 50 s (60 k-points) to 95 s (120 k-points, light settings) on 4 vCPUs (Intel Xeon), summing to 5.8 min.", "r²SCAN single point, 15 runs (spin-polarised): from 13 s (22 atoms, 60 k-points, light settings) to 2.8 min (44 atoms, 144 k-points) on 16 vCPUs (Intel Xeon), summing to 12 min.", "r²SCAN relaxation, 2 runs (spin-polarised): 2.8 min (11 atoms, 224 k-points, 7 steps) and 9.4 min (44 atoms, 75 k-points, 5 steps) on 16 vCPUs (Intel Xeon).", "r²SCAN single point with band energies, 2 runs (11 atoms, 576 k-points, spin-polarised): 96 s (bands at 82 k-points) and 2.1 min (bands at 382 k-points) on 16 vCPUs (Intel Xeon).", "r²SCAN single point with density of states (11 atoms, 128 k-points, 1,024-point k-mesh for the density of states, spin-polarised): 57 s on 16 vCPUs (Intel Xeon).", "r²SCAN+SOC single point with density of states (11 atoms, 128 k-points, 1,024-point k-mesh for the density of states): 8.0 min on 16 vCPUs (Intel Xeon).", "Together these used 10 vCPU-hours."]}}